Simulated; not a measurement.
{"formula": "K3Ta3O6(BO3)2", "space_group": "P-62m", "property": "spin–orbit splittings at the band edges", "method": {"name": "r²SCAN with spin–orbit coupling", "program": "dft", "known_error": "In our tests on 11 semiconductors with no atom heavier than tellurium, r²SCAN's split-off energies were typically 5% under the measured ones (in Carrier and Wei, arXiv:cond-mat/0403409), while its gaps are usually too narrow, and its spin splittings have had only one test against measurement (Sakano et al., arXiv:1205.3005)."}, "notes": ["The bands, and so the gap, were made self-consistent with spin–orbit coupling, with no atom moved.", "The remaining notes are on the crystal's structure and ground state.", "In a wide-gap oxide of Ti, V, Nb, Ta, Mo or W, the gap in r²SCAN is typically 0 to 15% below the measured edge of absorption, by our tests."], "values": {"r²SCAN_gap_without_the_coupling_eV": 3.25, "r²SCAN_gap_with_the_coupling_eV": 3.22, "valence_top_at": "A", "conduction_bottom_at": "Γ", "valence_spin_splitting_meV": 0, "valence_spin_splitting_coefficient_α_eV_Å": "under 0.05", "conduction_spin_splitting_meV": 0, "conduction_spin_splitting_coefficient_α_eV_Å": "under 0.05"}, "measured": ["Measured: band gap 4.0 eV (powder, polymerisable complex gel synthesis)."], "structure": {"cell": {"a": 8.804, "c": 3.904}, "sites": [["K", "3f", 0.4045, 0, 0], ["Ta", "3g", 0.7537, 0, 0.5], ["B", "2d", "1/3", "2/3", 0.5], ["O", "3f", 0.7367, 0, 0], ["O", "3g", 0.1802, 0, 0.5], ["O", "6k", 0.1879, 0.6846, 0.5]], "relaxed_in": "r²SCAN", "starting_structure": "a measured one from the Crystallography Open Database"}, "ground_state": {"method": "r²SCAN", "program": "dft", "energy_above_hull_meV_per_atom": 0, "magnetic_order": "none"}, "notes_on_the_results": {"notes": ["Without the coupling, the valence edge at A has three levels within 110 meV. With it, the second pair of levels there lies 11 meV lower than the first, and the third 118 meV lower. The closest fit to one threefold level has a split-off energy of 19 meV. That doesn't count as a value, since unrelated levels can fit so small an energy by chance.", "Without the coupling, the conduction edge isn't a threefold level that lies clear of the other bands, so it gets no split-off energy.", "Spins at the valence edge: the band's two branches lie within 1 meV of each other. Near A they have no splitting that is linear in k, or one with a coefficient under 0.05 eV Å.", "Spins at the conduction edge: the band's two branches lie within 1 meV of each other. Near Γ they have no splitting that is linear in k, or one with a coefficient under 0.05 eV Å."]}, "run_times": {"this_property": ["r²SCAN+SOC single point with band energies (20 atoms, 54 k-points, with a search for the band edges over many further k-points): 35 s on 16 vCPUs (AMD EPYC)."]}}